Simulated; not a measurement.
{"series": "A free film of a compound in the phase tetragonal (P4₂/nmc) with (101) faces, 6 layers of cations thick, at its crystal's own lattice, with 2 × (H2O taken up) on each face of the cell, doped with 1 × (1 Sr for the host's cation and 1 O vacancy) in the cell", "what_changes": "the compound", "about": "These values are gathered from the members' own records, and the series may have further members that aren't given here. A pair of members is compared in the methods that have both. The methods disagree on it if two put it in opposite orders, each by more than any stated margin, and it's otherwise too close to tell if one is within that margin. Signs are counted likewise. A percentage is null where the mean size is within the margin. Agreement between methods doesn't show that they're right.", "quantities": [{"quantity": "the segregation energy from the middle to the top layer, in eV for each atom of the first-named dopant", "methods_and_checks": ["Single points, in VASP unless another code is named, on r²SCAN+rVV10 structures that the learned potential PET-MAD searched, at 0 K with static nuclei. One-shot HSE06 is HSE06's energy and levels on r²SCAN+rVV10's orbitals, without self-consistency. Each member is in the lowest form that was found to keep its phase and its dopants' depth, and their sites in those needn't be alike. r²SCAN+rVV10's segregation energies, against 4 estimated from annealed surfaces (Y in ZrO2 and Al2O3, Ca in MgO and Mg in Al2O3): 143% off on average (our mark is 50%), and 3 are too large in size; 4 of 4 have the right sign. This missed our marks. Their trends across dopants, and the solution energies, are unchecked. A search with twice the effort, from another seed, found a lower form, by over 0.05 eV a cell, in 3 of 35 of the dopants' depths that keep their phase. The largest gain was 1.05 eV a cell, or 70% of their mean solution energy."], "members": [{"member": "ZrO2", "note": "Its record lists doubts. With the dopants in the middle, the bonds of a face's layer change by 0.34 Å, though the film passes our mark, so the values that count from it include that rearrangement.", "r²SCAN+rVV10": -1.995, "r²SCAN": -1.858, "PBEsol": -1.749, "LDA": -1.939, "one-shot HSE06": -1.746}, {"member": "Hf0.5Zr0.5O2", "note": "Its record lists doubts.", "r²SCAN+rVV10": -1.584, "r²SCAN": -1.475, "PBEsol": -1.202, "LDA": -1.202, "one-shot HSE06": -1.317}], "agreement": {"margin": 0.03, "all methods": {"on_each_member's_sign": {"agree": 2, "disagree": 0}, "on_each_pair's_order": {"agree": 1, "disagree": 0}}, "r²SCAN against r²SCAN+rVV10": {"on_each_member's_sign": {"agree": 2, "disagree": 0}, "on_each_pair's_order": {"agree": 1, "disagree": 0}, "mean_difference": 0.123, "mean_absolute_difference_as_percent_of_the_mean_size": 6.9, "mean_absolute_difference_in_changes_between_members_as_percent_of_their_mean_size": 6.8}, "PBEsol against r²SCAN+rVV10": {"on_each_member's_sign": {"agree": 2, "disagree": 0}, "on_each_pair's_order": {"agree": 1, "disagree": 0}, "mean_difference": 0.314, "mean_absolute_difference_as_percent_of_the_mean_size": 17.5, "mean_absolute_difference_in_changes_between_members_as_percent_of_their_mean_size": 33.1}, "LDA against r²SCAN+rVV10": {"on_each_member's_sign": {"agree": 2, "disagree": 0}, "on_each_pair's_order": {"agree": 1, "disagree": 0}, "mean_difference": 0.219, "mean_absolute_difference_as_percent_of_the_mean_size": 12.2, "mean_absolute_difference_in_changes_between_members_as_percent_of_their_mean_size": 79.3}, "one-shot HSE06 against r²SCAN+rVV10": {"on_each_member's_sign": {"agree": 2, "disagree": 0}, "on_each_pair's_order": {"agree": 1, "disagree": 0}, "mean_difference": 0.258, "mean_absolute_difference_as_percent_of_the_mean_size": 14.4, "mean_absolute_difference_in_changes_between_members_as_percent_of_their_mean_size": 4.4}}}, {"quantity": "the segregation energy from the middle to the second layer, in eV for each atom of the first-named dopant", "methods_and_checks": ["Single points, in VASP unless another code is named, on r²SCAN+rVV10 structures that the learned potential PET-MAD searched, at 0 K with static nuclei. One-shot HSE06 is HSE06's energy and levels on r²SCAN+rVV10's orbitals, without self-consistency. Each member is in the lowest form that was found to keep its phase and its dopants' depth, and their sites in those needn't be alike. r²SCAN+rVV10's segregation energies, against 4 estimated from annealed surfaces (Y in ZrO2 and Al2O3, Ca in MgO and Mg in Al2O3): 143% off on average (our mark is 50%), and 3 are too large in size; 4 of 4 have the right sign. This missed our marks. Their trends across dopants, and the solution energies, are unchecked. A search with twice the effort, from another seed, found a lower form, by over 0.05 eV a cell, in 3 of 35 of the dopants' depths that keep their phase. The largest gain was 1.05 eV a cell, or 70% of their mean solution energy."], "members": [{"member": "ZrO2", "note": "Its record lists doubts. With the dopants in the middle, the bonds of a face's layer change by 0.34 Å, though the film passes our mark, so the values that count from it include that rearrangement.", "r²SCAN+rVV10": -0.926, "r²SCAN": -0.813, "PBEsol": -0.952, "LDA": -1.225, "one-shot HSE06": -0.797}, {"member": "Hf0.5Zr0.5O2", "note": "Its record lists doubts.", "r²SCAN+rVV10": -0.582, "r²SCAN": -0.505, "PBEsol": -0.445, "LDA": -0.544, "one-shot HSE06": -0.424}], "agreement": {"margin": 0.03, "all methods": {"on_each_member's_sign": {"agree": 2, "disagree": 0}, "on_each_pair's_order": {"agree": 1, "disagree": 0}}, "r²SCAN against r²SCAN+rVV10": {"on_each_member's_sign": {"agree": 2, "disagree": 0}, "on_each_pair's_order": {"agree": 1, "disagree": 0}, "mean_difference": 0.095, "mean_absolute_difference_as_percent_of_the_mean_size": 12.6, "mean_absolute_difference_in_changes_between_members_as_percent_of_their_mean_size": 10.5}, "PBEsol against r²SCAN+rVV10": {"on_each_member's_sign": {"agree": 2, "disagree": 0}, "on_each_pair's_order": {"agree": 1, "disagree": 0}, "mean_difference": 0.0555, "mean_absolute_difference_as_percent_of_the_mean_size": 10.8, "mean_absolute_difference_in_changes_between_members_as_percent_of_their_mean_size": 47.4}, "LDA against r²SCAN+rVV10": {"on_each_member's_sign": {"agree": 2, "disagree": 0}, "on_each_pair's_order": {"agree": 1, "disagree": 0}, "mean_difference": -0.131, "mean_absolute_difference_as_percent_of_the_mean_size": 22.3, "mean_absolute_difference_in_changes_between_members_as_percent_of_their_mean_size": 98.0}, "one-shot HSE06 against r²SCAN+rVV10": {"on_each_member's_sign": {"agree": 2, "disagree": 0}, "on_each_pair's_order": {"agree": 1, "disagree": 0}, "mean_difference": 0.143, "mean_absolute_difference_as_percent_of_the_mean_size": 19.0, "mean_absolute_difference_in_changes_between_members_as_percent_of_their_mean_size": 8.4}}}, {"quantity": "the segregation energy from the second to the top layer, in eV for each atom of the first-named dopant", "methods_and_checks": ["Single points, in VASP unless another code is named, on r²SCAN+rVV10 structures that the learned potential PET-MAD searched, at 0 K with static nuclei. One-shot HSE06 is HSE06's energy and levels on r²SCAN+rVV10's orbitals, without self-consistency. Each member is in the lowest form that was found to keep its phase and its dopants' depth, and their sites in those needn't be alike. r²SCAN+rVV10's segregation energies, against 4 estimated from annealed surfaces (Y in ZrO2 and Al2O3, Ca in MgO and Mg in Al2O3): 143% off on average (our mark is 50%), and 3 are too large in size; 4 of 4 have the right sign. This missed our marks. Their trends across dopants, and the solution energies, are unchecked. A search with twice the effort, from another seed, found a lower form, by over 0.05 eV a cell, in 3 of 35 of the dopants' depths that keep their phase. The largest gain was 1.05 eV a cell, or 70% of their mean solution energy."], "members": [{"member": "ZrO2", "note": "Its record lists doubts. With the dopants in the middle, the bonds of a face's layer change by 0.34 Å, though the film passes our mark, so the values that count from it include that rearrangement.", "r²SCAN+rVV10": -1.069, "r²SCAN": -1.045, "PBEsol": -0.797, "LDA": -0.714, "one-shot HSE06": -0.949}, {"member": "Hf0.5Zr0.5O2", "note": "Its record lists doubts.", "r²SCAN+rVV10": -1.002, "r²SCAN": -0.969, "PBEsol": -0.757, "LDA": -0.658, "one-shot HSE06": -0.893}], "agreement": {"margin": 0.03, "all methods": {"on_each_member's_sign": {"agree": 2, "disagree": 0}, "on_each_pair's_order": {"agree": 1, "disagree": 0}}, "r²SCAN against r²SCAN+rVV10": {"on_each_member's_sign": {"agree": 2, "disagree": 0}, "on_each_pair's_order": {"agree": 1, "disagree": 0}, "mean_difference": 0.0285, "mean_absolute_difference_as_percent_of_the_mean_size": 2.8, "mean_absolute_difference_in_changes_between_members_as_percent_of_their_mean_size": 13.4}, "PBEsol against r²SCAN+rVV10": {"on_each_member's_sign": {"agree": 2, "disagree": 0}, "on_each_pair's_order": {"agree": 1, "disagree": 0}, "mean_difference": 0.258, "mean_absolute_difference_as_percent_of_the_mean_size": 25.0, "mean_absolute_difference_in_changes_between_members_as_percent_of_their_mean_size": 40.3}, "LDA against r²SCAN+rVV10": {"on_each_member's_sign": {"agree": 2, "disagree": 0}, "on_each_pair's_order": {"agree": 1, "disagree": 0}, "mean_difference": 0.349, "mean_absolute_difference_as_percent_of_the_mean_size": 33.8, "mean_absolute_difference_in_changes_between_members_as_percent_of_their_mean_size": 16.4}, "one-shot HSE06 against r²SCAN+rVV10": {"on_each_member's_sign": {"agree": 2, "disagree": 0}, "on_each_pair's_order": {"agree": 1, "disagree": 0}, "mean_difference": 0.114, "mean_absolute_difference_as_percent_of_the_mean_size": 11.1, "mean_absolute_difference_in_changes_between_members_as_percent_of_their_mean_size": 16.4}}}, {"quantity": "the solution energy in the middle, against the dopants' and the host's own compounds, in eV for each atom of the first-named dopant", "methods_and_checks": ["Single points, in VASP unless another code is named, on r²SCAN+rVV10 structures that the learned potential PET-MAD searched, at 0 K with static nuclei. One-shot HSE06 is HSE06's energy and levels on r²SCAN+rVV10's orbitals, without self-consistency. Each member is in the lowest form that was found to keep its phase and its dopants' depth, and their sites in those needn't be alike. r²SCAN+rVV10's segregation energies, against 4 estimated from annealed surfaces (Y in ZrO2 and Al2O3, Ca in MgO and Mg in Al2O3): 143% off on average (our mark is 50%), and 3 are too large in size; 4 of 4 have the right sign. This missed our marks. Their trends across dopants, and the solution energies, are unchecked. A search with twice the effort, from another seed, found a lower form, by over 0.05 eV a cell, in 3 of 35 of the dopants' depths that keep their phase. The largest gain was 1.05 eV a cell, or 70% of their mean solution energy."], "members": [{"member": "ZrO2", "note": "Its record lists doubts. With the dopants in the middle, the bonds of a face's layer change by 0.34 Å, though the film passes our mark, so the values that count from it include that rearrangement.", "r²SCAN+rVV10": 0.575, "r²SCAN": 0.487, "PBEsol": 0.299, "LDA": 0.264, "one-shot HSE06": 0.303}, {"member": "Hf0.5Zr0.5O2", "note": "Its record lists doubts.", "r²SCAN+rVV10": 0.066, "r²SCAN": -0.03, "PBEsol": -0.102, "LDA": -0.11, "one-shot HSE06": -0.141}], "agreement": {"margin": 0.03, "all methods": {"on_each_member's_sign": {"agree": 1, "disagree": 1}, "on_each_pair's_order": {"agree": 1, "disagree": 0}}, "r²SCAN against r²SCAN+rVV10": {"on_each_member's_sign": {"agree": 1, "disagree": 0, "too_close_to_tell": 1}, "on_each_pair's_order": {"agree": 1, "disagree": 0}, "mean_difference": -0.092, "mean_absolute_difference_as_percent_of_the_mean_size": 28.7, "mean_absolute_difference_in_changes_between_members_as_percent_of_their_mean_size": 1.6}, "PBEsol against r²SCAN+rVV10": {"on_each_member's_sign": {"agree": 1, "disagree": 1}, "on_each_pair's_order": {"agree": 1, "disagree": 0}, "mean_difference": -0.222, "mean_absolute_difference_as_percent_of_the_mean_size": 69.3, "mean_absolute_difference_in_changes_between_members_as_percent_of_their_mean_size": 21.2}, "LDA against r²SCAN+rVV10": {"on_each_member's_sign": {"agree": 1, "disagree": 1}, "on_each_pair's_order": {"agree": 1, "disagree": 0}, "mean_difference": -0.243, "mean_absolute_difference_as_percent_of_the_mean_size": 76.0, "mean_absolute_difference_in_changes_between_members_as_percent_of_their_mean_size": 26.5}, "one-shot HSE06 against r²SCAN+rVV10": {"on_each_member's_sign": {"agree": 1, "disagree": 1}, "on_each_pair's_order": {"agree": 1, "disagree": 0}, "mean_difference": -0.239, "mean_absolute_difference_as_percent_of_the_mean_size": 74.7, "mean_absolute_difference_in_changes_between_members_as_percent_of_their_mean_size": 12.8}}}, {"quantity": "the solution energy in the top layer, against the dopants' and the host's own compounds, in eV for each atom of the first-named dopant", "methods_and_checks": ["Single points, in VASP unless another code is named, on r²SCAN+rVV10 structures that the learned potential PET-MAD searched, at 0 K with static nuclei. One-shot HSE06 is HSE06's energy and levels on r²SCAN+rVV10's orbitals, without self-consistency. Each member is in the lowest form that was found to keep its phase and its dopants' depth, and their sites in those needn't be alike. r²SCAN+rVV10's segregation energies, against 4 estimated from annealed surfaces (Y in ZrO2 and Al2O3, Ca in MgO and Mg in Al2O3): 143% off on average (our mark is 50%), and 3 are too large in size; 4 of 4 have the right sign. This missed our marks. Their trends across dopants, and the solution energies, are unchecked. A search with twice the effort, from another seed, found a lower form, by over 0.05 eV a cell, in 3 of 35 of the dopants' depths that keep their phase. The largest gain was 1.05 eV a cell, or 70% of their mean solution energy."], "members": [{"member": "ZrO2", "note": "Its record lists doubts. With the dopants in the middle, the bonds of a face's layer change by 0.34 Å, though the film passes our mark, so the values that count from it include that rearrangement.", "r²SCAN+rVV10": -1.42, "r²SCAN": -1.372, "PBEsol": -1.45, "LDA": -1.675, "one-shot HSE06": -1.443}, {"member": "Hf0.5Zr0.5O2", "note": "Its record lists doubts.", "r²SCAN+rVV10": -1.519, "r²SCAN": -1.505, "PBEsol": -1.304, "LDA": -1.312, "one-shot HSE06": -1.459}], "agreement": {"margin": 0.03, "all methods": {"on_each_member's_sign": {"agree": 2, "disagree": 0}, "on_each_pair's_order": {"agree": 0, "disagree": 1}}, "r²SCAN against r²SCAN+rVV10": {"on_each_member's_sign": {"agree": 2, "disagree": 0}, "on_each_pair's_order": {"agree": 1, "disagree": 0}, "mean_difference": 0.031, "mean_absolute_difference_as_percent_of_the_mean_size": 2.1, "mean_absolute_difference_in_changes_between_members_as_percent_of_their_mean_size": 34.3}, "PBEsol against r²SCAN+rVV10": {"on_each_member's_sign": {"agree": 2, "disagree": 0}, "on_each_pair's_order": {"agree": 0, "disagree": 1}, "mean_difference": 0.0925, "mean_absolute_difference_as_percent_of_the_mean_size": 8.3, "mean_absolute_difference_in_changes_between_members_as_percent_of_their_mean_size": 247.5}, "LDA against r²SCAN+rVV10": {"on_each_member's_sign": {"agree": 2, "disagree": 0}, "on_each_pair's_order": {"agree": 0, "disagree": 1}, "mean_difference": -0.024, "mean_absolute_difference_as_percent_of_the_mean_size": 15.7, "mean_absolute_difference_in_changes_between_members_as_percent_of_their_mean_size": 466.7}, "one-shot HSE06 against r²SCAN+rVV10": {"on_each_member's_sign": {"agree": 2, "disagree": 0}, "on_each_pair's_order": {"agree": 0, "disagree": 0, "too_close_to_tell": 1}, "mean_difference": 0.0185, "mean_absolute_difference_as_percent_of_the_mean_size": 2.8, "mean_absolute_difference_in_changes_between_members_as_percent_of_their_mean_size": 83.8}}}, {"quantity": "the change in the top's vacuum level over the bottom's, with the dopants in the top layer, in eV", "methods_and_checks": ["Single points, in VASP unless another code is named, on r²SCAN+rVV10 structures that the learned potential PET-MAD searched, at 0 K with static nuclei. One-shot HSE06 is HSE06's energy and levels on r²SCAN+rVV10's orbitals, without self-consistency. Each member is in the lowest form that was found to keep its phase and its dopants' depth, and their sites in those needn't be alike. It hasn't been checked against measurements. A search with twice the effort, from another seed, found a lower form, by over 0.05 eV a cell, in 3 of 35 of the dopants' depths that keep their phase. The largest gain was 1.05 eV a cell, or 70% of their mean solution energy. With hydrogen on the faces, the levels depend on which of several nearly tied arrangements is lowest. In 33 of our first 94 watered films with several forms, those within 0.1 eV of each other differed by over 0.5 eV in the vacuum's step, and by up to 1.9 eV, or 30% of an ionisation energy. A doped film often has several nearly tied forms, and which is lowest can change the vacuum's step by 1 eV, or as much as its whole size."], "members": [{"member": "ZrO2", "note": "Its record lists doubts. With the dopants in the middle, the bonds of a face's layer change by 0.34 Å, though the film passes our mark, so the values that count from it include that rearrangement.", "r²SCAN+rVV10": -1.14, "r²SCAN": -1.14, "PBEsol": -1.08, "LDA": -1.08}, {"member": "Hf0.5Zr0.5O2", "note": "Its record lists doubts.", "r²SCAN+rVV10": -1.69, "r²SCAN": -1.69, "PBEsol": -1.58, "LDA": -1.59}], "agreement": {"margin": 0.05, "all methods": {"on_each_member's_sign": {"agree": 2, "disagree": 0}, "on_each_pair's_order": {"agree": 1, "disagree": 0}}, "r²SCAN against r²SCAN+rVV10": {"on_each_member's_sign": {"agree": 2, "disagree": 0}, "on_each_pair's_order": {"agree": 1, "disagree": 0}, "mean_difference": 0.0, "mean_absolute_difference_as_percent_of_the_mean_size": 0.0, "mean_absolute_difference_in_changes_between_members_as_percent_of_their_mean_size": 0.0}, "PBEsol against r²SCAN+rVV10": {"on_each_member's_sign": {"agree": 2, "disagree": 0}, "on_each_pair's_order": {"agree": 1, "disagree": 0}, "mean_difference": 0.085, "mean_absolute_difference_as_percent_of_the_mean_size": 6.0, "mean_absolute_difference_in_changes_between_members_as_percent_of_their_mean_size": 9.1}, "LDA against r²SCAN+rVV10": {"on_each_member's_sign": {"agree": 2, "disagree": 0}, "on_each_pair's_order": {"agree": 1, "disagree": 0}, "mean_difference": 0.08, "mean_absolute_difference_as_percent_of_the_mean_size": 5.7, "mean_absolute_difference_in_changes_between_members_as_percent_of_their_mean_size": 7.3}}}]}